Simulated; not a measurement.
{"formula": "BaLa2ZnS5", "space_group": "I4/mcm", "property": "orbital make-up of the electronic states", "method": {"name": "r²SCAN, with Löwdin's projections of the states", "program": "our DFT code", "known_error": "In our tests on 61 crystals, our DFT code and VASP agreed within 0.05 eV on a centre and 1 point on a share nine times in ten, but another choice of orbitals often changes a share by 10 to 60% of itself, and typically moves a centre by 0.1 eV, or by 0.3 for an early metal's d and 0.7 for a metal's p."}, "notes": ["Our DFT code projects the states on free atoms' orbitals, made orthogonal by Löwdin's method, and our own script averages over energy, so counts and shares are approximate.", "A shell's centre is the mean energy of the middle 80% of its filled states, over all its element's atoms, and its marks are the means around their 10% and 90% points. Its count includes its share of the bonds, so a formally empty shell has one too.", "In our tests against measurement (in arXiv:1505.05245 and arXiv:2007.11150), r²SCAN put the d states of Zn and Cd 1.6 to 3.2 eV too high.", "Energies are from the valence-band top, and states are counted down to −12 eV, or −17 for Ba 5p, La 5d, Zn 3d and S 3p. A shell may have gaps between its marks, so its centre is a mean and needn't be a level. Weight in a distant band can pull a mark far out, and the centre too.", "The shares of the highest filled and the lowest empty state are means over any states that are degenerate with them. Those within 0.3 eV can differ, since a flatter band nearby can outweigh that state.", "The rest of the states lies in shells that aren't named, such as most elements' outer s, or in no orbital, as between the atoms. Most metals' empty p shells aren't projected on, so their neighbours' counts and shares take in part of that weight.", "The empty d shell of Ba is projected on for the shares, and not for the counts.", "The d shells of Ba and La are wide enough to take in part of the neighbours' states, so their weight in the filled states can be too high.", "The f shell of La is empty in the free atom, so its count is mixed in from other states, and its weight in the filled states depends much on the projection.", "r²SCAN puts the empty f levels of La too low, so their share of the lowest empty states can be too high.", "These states are calculated without spin–orbit coupling, which would split Ba 5p.", "The remaining notes are on the crystal's structure and ground state.", "The gap in r²SCAN is typically 20 to 30% too narrow, by our tests."], "values": {"filled_shells": {"Ba 5p": {"electrons_per_atom": 6.0, "centre_eV": -12.39, "lower_mark_eV": -12.8, "upper_mark_eV": -11.5}, "La 5d": {"electrons_per_atom": 1.8, "centre_eV": null, "lower_mark_eV": null, "upper_mark_eV": -1.1}, "La 4f": {"electrons_per_atom": 0.2, "centre_eV": -1.46, "lower_mark_eV": -4.6, "upper_mark_eV": -0.5}, "Zn 3d": {"electrons_per_atom": 10.0, "centre_eV": -6.39, "lower_mark_eV": -6.5, "upper_mark_eV": -5.8}, "S 3p": {"electrons_per_atom": 5.0, "centre_eV": -1.97, "lower_mark_eV": -4.0, "upper_mark_eV": -0.6}}, "shares_within_0.3_eV_of_the_valence_band_top_percent": {"S 3p": 91, "La 4f": 2, "Ba 5d": 2, "La 5d": 1, "Zn 3d": 1, "the rest": 2}, "shares_within_0.3_eV_of_the_conduction_band_bottom_percent": {"La 5d": 74, "La 4f": 11, "Ba 5d": 3, "S 3p": 3, "the rest": 9}, "shares_of_the_highest_filled_state_percent": {"S 3p": 97, "La 4f": 1, "the rest": 1}, "shares_of_the_lowest_empty_state_percent": {"La 5d": 78, "La 4f": 7, "Ba 5d": 4, "S 3p": 1, "the rest": 10}}, "structure": {"cell": {"a": 8.008, "c": 13.677}, "sites": [["Ba", "4a", 0, 0, 0.25], ["La", "8h", 0.1633, 0.6633, 0], ["Zn", "4b", 0, 0.5, 0.25], ["S", "4c", 0, 0, 0], ["S", "16l", 0.1495, 0.6495, 0.3633]], "relaxed_in": "r²SCAN", "starting_structure": "a measured one from the Crystallography Open Database"}, "ground_state": {"method": "r²SCAN", "program": "our DFT code", "energy_above_hull_meV_per_atom": 0, "magnetic_order": "none"}, "notes_on_the_results": {"notes": ["Part of La 5d lies far down, among the s bands, which pull its lower mark down to −11.8 eV, and can pull its centre too, which comes out at −3.60 eV, so neither is given as a value.", "The highest energy at which Ba 5p holds most of the states is −12.35 eV, with no empty range between that and the next filled states."]}, "run_times": {"this_property": ["Our DFT code, r²SCAN single point with density of states, 2 runs (18 atoms, 4×4×4 k-mesh, 8×8×8 k-mesh for the density of states): 26 to 32 s each on 16 vCPUs (AMD EPYC).", "Of these, the runs added for the analysis of the shells used 6.9 vCPU-minutes.", "Of these, the runs added for the analysis of the band edges used 8.5 vCPU-minutes."]}}